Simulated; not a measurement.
{"formula": "Ga2O3", "space_group": "R-3c", "property": "elastic stiffness", "method": {"name": "r²SCAN, from the stresses under strains of about 1% with the atoms relaxed, at 0 K", "program": "dft", "known_error": "In our tests of r²SCAN on semiconductors and insulators without moments, the bulk modulus was typically 6% from the measured one (167 crystals), and the shear modulus 4%, mostly too high (57)."}, "notes": ["The constants are the independent ones, in Voigt's notation, with x along a and y in the plane of a and b.", "The first three moduli are a polycrystal's, as Hill's means of Reuss's and Voigt's bounds, and they give the sound speeds and the Debye temperature. The hydrostatic bulk modulus is a single crystal's, in the limit of zero pressure. The minimum conductivity is Cahill's estimate of what vibrations alone would carry in the same solid fully disordered, at high temperature, and isn't the crystal's.", "An elastically stable crystal can still have unstable vibrations.", "The remaining notes are on the crystal's structure and ground state.", "The measured crystal that matches it was made under high pressure, and may be only metastable at normal pressure.", "A real form can lie above another if it is made at high pressure or temperature. DFT can also misrank two forms, as r²SCAN puts rutile above anatase, and hcp Co above bcc.", "The gap in r²SCAN is typically 20 to 30% too narrow, by our tests."], "caution": "The crystal's structure or ground state is in some doubt; see the notes after the results.", "values": {"bulk_modulus_GPa": 235, "shear_modulus_GPa": 104, "young_modulus_GPa": 271, "poisson_ratio": 0.31, "elastically_stable": true, "elastic_constants_GPa": {"C11": 412, "C12": 187, "C13": 137, "C33": 377, "C44": 87.5, "C14": 19.2}, "density_g_per_cm3": 6.46, "hydrostatic_bulk_modulus_GPa": 234, "bulk_modulus_bounds_GPa": [234, 236], "shear_modulus_bounds_GPa": [101, 107], "universal_anisotropy_index": 0.32, "bulk_over_shear_modulus": 2.27, "young_moduli_along_x_y_z_GPa": [302, 302, 314], "linear_compressibilities_along_x_y_z_per_TPa": [1.27, 1.27, 1.72], "longitudinal_sound_speed_km_per_s": 7.6, "transverse_sound_speed_km_per_s": 4.01, "mean_sound_speed_km_per_s": 4.48, "debye_temperature_K": 627, "minimum_lattice_thermal_conductivity_W_per_m_K": 1.9}, "measured": ["Measured on Ga2O3 (C2/m): Debye temperature 738 K.", "Measured on Ga2O3 (β, C2/m): Poisson's ratio 0.295 (298 K, Voigt average of measured single-crystal stiffnesses).", "Measured on Ga2O3 (β, C2/m): Poisson's ratio 0.295 (Voigt average from measured single-crystal stiffnesses).", "Measured on Ga2O3 (C2/m): Poisson's ratio 0.31 (single crystal, resonant ultrasound spectroscopy).", "Measured on Ga2O3 (R-3c): Young's modulus 283.4 GPa (film, (0001) face, nanoindentation).", "Measured: bulk modulus 220 GPa (powder, synchrotron X-ray diffraction in a diamond-anvil cell).", "Measured: density 6.44 g/cm³ (alpha).", "Measured: density 6.44 g/cm³ (α, X-ray density).", "Measured: density 6.48 g/cm³ (α, 293 K).", "Measured on Ga2O3 (C2/m): shear modulus 79.9 GPa (single crystal, resonant ultrasound spectroscopy).", "Measured on Ga2O3 (β, C2/m): shear modulus 88 GPa (single crystal)."], "structure": {"cell": {"a": 4.984, "c": 13.443}, "sites": [["Ga", "12c", 0, 0, 0.1446], ["O", "18e", 0.3036, 0, 0.25]], "relaxed_in": "r²SCAN", "starting_structure": "a measured one from the Crystallography Open Database"}, "ground_state": {"method": "r²SCAN", "program": "dft", "energy_above_hull_meV_per_atom": 18, "magnetic_order": "none"}, "notes_on_the_results": {"notes": ["The remaining notes are on the crystal's structure and ground state.", "The crystal lies 18 meV per atom above another structure of this formula, a measured one (COD 2004987) in space group C2/m."]}, "run_times": {"this_property": ["r²SCAN relaxation in a fixed cell for the elastic constants, 4 runs (10 atoms, 6×6×6 k-mesh, 5 steps): 9 to 17 s each on 16 vCPUs, summing to 55 s."]}}